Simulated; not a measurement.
{"formula": "Y2IrPd", "space_group": "P4/mmm", "property": "optical response and colour of a metal", "method": {"name": "r²SCAN", "program": "dft", "known_error": "In our tests on 21 metals, its reflectance near 633 nm missed the measured one by 4 percentage points in the median, but by 19 to 28 in copper, TiN and AuAl₂, and in an earlier test by 38 in VN."}, "notes": ["The spectrum is that of independent particles, without local fields or spin–orbit coupling. The free electrons' damping isn't calculated, but taken as 0.1 eV. The transitions between bands are smeared by 0.1 eV, and their lifetimes, which would smooth peaks and dips, are left out.", "A reflectance is a flat surface's at normal incidence, and the colour is that of its mirror reflection in daylight. They and ε are means over polarisations. The film is free-standing and has that mean ε, and the sunlight is AM1.5G. The sphere is far smaller than the wavelength, and a value for a range is a mean over photon energy.", "The lowest plasmon is taken as the first energy at which ε₁ rises through zero with an ε₂ under 2, or under 5 if that zero is sharp. The strongest peak of energy loss can lie far higher. Over 8 eV ε₁ often grazes zero, so the plasmon can be many eV wide, and another zero could have counted. Its energy hasn't been tested against measurement."], "values": {"unscreened_plasma_energy_of_free_electrons_eV": 5.65, "least_unscreened_plasma_energy_over_polarisations_eV": 5.5, "polarisation_of_plasmon_and_onset": "none, as they are those of the mean ε", "lowest_plasmon_eV": 10.83, "interband_onset_eV": null, "reflectance_percent": {"450 nm": 35, "550 nm": 48, "633 nm": 57, "650 nm": 60}, "permittivity_at_633_nm": {"ε1": -5.8, "ε2": 9.6}, "interband_ε2": {"0.5 eV": 38, "0.75 eV": 22, "1 eV": 25, "1.25 eV": 21, "1.5 eV": 15, "2 eV": 9.0, "3 eV": 7.7, "5 eV": 11}, "plasmonic_quality_−ε1/ε2_at_633_nm": 0.6, "colour_CIELAB": {"L*": 75, "a*": 3, "b*": 15, "C*": 15}, "sunlight_absorbed_by_an_opaque_piece_percent": 39, "daylight_through_a_10_nm_film_percent": 44, "width_of_hyperbolic_range_eV": 0.0, "absorption_of_a_small_sphere_in_water_um2_per_um3": {"400 to 700 nm": 26, "700 to 1350 nm": 6.1}, "mean_interband_ε2_from_800_to_2500_nm": 23}, "structure": {"cell": {"a": 3.433, "c": 7.027}, "sites": [["Y", "2g", 0, 0, 0.2406], ["Ir", "1c", 0.5, 0.5, 0], ["Pd", "1d", 0.5, 0.5, 0.5]], "relaxed_in": "r²SCAN", "starting_structure": "a calculated one from the Alexandria database"}, "ground_state": {"method": "r²SCAN", "program": "dft", "energy_above_hull_meV_per_atom": 29, "magnetic_order": "none"}, "notes_on_the_results": {"notes": ["The free electrons' plasma energy is 5.65 eV (5.5 across c and 6.0 along c). The mean ε₁ first rises through zero at 2.56 eV, but with an ε₂ of 7.6 that is too damped to count as a plasmon. The lowest zero that is sharp, or has little loss, is the plasmon at 10.83 eV.", "Up to 8 eV, the mean ε₂ of the transitions between bands has a local peak of 13 at 4.8 eV. It is already over 1 at 0.3 eV, the lowest energy that is looked at, so no onset is given. A clear window, in which it stays under 1 just above the plasmon, is looked for only where the plasmon lies under 5 eV.", "The absorption of a small sphere of it in water has no strong, clear peak between 0.5 and 5 eV. The sphere's plasmon needs ε₁ near −3.5 and a small ε₂.", "The remaining notes are on the crystal's structure and ground state.", "The crystal lies 29 meV per atom above another structure of this formula, one from the Materials Project in space group Fm-3m."]}, "run_times": {"this_property": ["r²SCAN single point with independent-particle optics (4 atoms, 726 k-points, 363-point k-mesh for the optics, 76 bands, k·p interpolation between the k-points): 39 s on 4 vCPUs (AMD EPYC)."]}}